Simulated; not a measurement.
{"property": "adsorption energy beyond DFT", "adsorbate": "SiCl4", "adsorbate_name": "silicon tetrachloride", "adsorbate_formula": "Cl4Si", "surface": "bare β-Ga₂O₃(010)", "series": ["Adsorption of the chlorosilanes on bare β-Ga₂O₃(010), changing the number of Cl", "Adsorption of the methylchlorosilanes on bare β-Ga₂O₃(010), changing the number of Cl", "Adsorption of the compounds SiX4 on bare β-Ga₂O₃(010), changing the ligands", "Adsorption of the compounds MCl4 on bare β-Ga₂O₃(010), changing the central atom M", "Adsorption of SiCl4 on bare oxides, changing the oxide", "Adsorption of SiCl4 on β-Ga₂O₃(010), changing how the surface is ended"], "definition": "The energy of the slab with one adsorbate, less those of the relaxed clean slab and the free adsorbate, so that a negative one means binding. It has no zero-point, thermal or spin–orbit term.", "slab": "The slab was cut from the bulk crystal, with 6 planes, of which the lowest 2 are held. Its back is bare and relaxed. Its cell has 48 Ga and 72 O, and one adsorbate on one side, which is 0.73 per nm².", "structures": "A value beyond DFT is from single points on r²SCAN+rVV10's lattice and structures, and not at its own minimum. The structure with the adsorbate is the lowest found in which it stays whole, from poses that learned potentials proposed. Its Si is bonded to 2 O of the surface; 2 of its Cl are each bonded to 1 Ga of the surface. Within the slab 2 Ga–O bonds formed.", "methods": {"RPA": "Exact exchange and the RPA's correlation on PBEsol's orbitals, with PAW, cutoffs of 570 eV for the orbitals and 200 eV for the response, and the DFT code's own corrections for that cutoff and for the mesh. It takes the whole slab, without spin, in a cell 22 Å high, with the Γ point, and the free adsorbate in a box. rSE adds renormalised single excitations.", "the functionals": "Plane-wave PAW DFT, with a dipole correction and Gaussian smearing of 0.01 eV, extrapolated to none. r²SCAN+rVV10 relaxed the slabs at a cutoff of 570 eV with the Γ point. rev-vdW-DF2, RPBE-D3, HSE06-D3 and ωB97M-V are self-consistent single points on those structures, at 510 eV (570 for ωB97M-V). D3 is the dftd3 library's, with zero damping for RPBE and Becke–Johnson damping for HSE06. The free adsorbate is in a box, at Γ. The DFT code's cutoffs are the middle of a smooth edge, and its single points have its search for lower electronic states. The slab's runs have no spin, and that with the adsorbate was tested for a magnetic state."}, "known_errors": {"beyond DFT": "This sort of face and adsorbate is unchecked against measurements. Against 25 measured energies of small molecules on bare MgO, TiO₂ and ZnO, RPA+rSE erred by 0.15 eV (24%) on average, nearly all by binding too strongly, which met our marks; RPA erred by 0.09 eV (15%) on average, which met our marks; r²SCAN+rVV10 erred by 0.12 eV (20%) in the same cases. In 76 adsorptions on covalent faces, mostly weak ones (with a median of 0.4 eV), correcting a cluster to CCSD(T) moved RPA+rSE by 0.03 eV (6%) on average, and the RPA alone lay 0.09 eV (17%) from the result. In tests of convergence alone, a finer mesh or a higher response cutoff moved the RPA by 0.01 eV (1%) on average.", "the functionals": "Against 25 measured energies of small molecules on bare MgO, TiO₂ and ZnO, r²SCAN+rVV10 passed our check. It missed them by 0.12 eV on average (20% of their mean), always binding too strongly, and changes between like cases by 0.08 eV (23%). The other methods' errors in the energies were 9% in rev-vdW-DF2, 17% in RPBE-D3, 24% in HSE06-D3 and 19% in ωB97M-V. None of those adsorbates had Cl or Si, so this case counts as unchecked. In 76 adsorptions of molecules on silicon and, less often, its oxide and nitride, mostly weak ones, the mean differences from our values corrected to CCSD(T) were 8% (0.05 eV) for r²SCAN+rVV10, 10% for rev-vdW-DF2, 12% for ωB97M-V, 15% for RPBE-D3 and 17% for HSE06-D3. In 70 random cases, two searches that were at least as thorough as this one differed by over 0.05 eV in five (by up to 1.2 eV, or about 50%), and in a sixth only one of them found a minimum with the molecule whole. So a lower structure is missed in a few per cent or more. In 25 cases, 1.3 to 2 times the area moved the energy by 0.02 eV on average (1%), and 0.19 at most. In 27 cases on nine crystalline faces, a slab half as thick again moved it by 0.01 eV on average (1%) and 0.08 at most, but on rutile TiO₂(110) the thickness moved it by up to 0.3 eV (12%)."}, "notes": ["The energies here count from a higher, metastable form.", "In r²SCAN+rVV10 the search also met a lower product of a reaction, so the whole adsorbate is at best metastable."], "adsorption_energy_eV": {"RPA+rSE": -2.07, "RPA": -1.72, "r²SCAN+rVV10": -2.14, "rev-vdW-DF2": -1.81, "RPBE-D3": -1.36, "HSE06-D3": -2.28, "ωB97M-V": -2.26}, "agreement": "All the methods agree on the sign.", "parts_of_RPA+rSE_eV": {"without_correlation": 0.22, "RPA_correlation": -1.94, "single_excitations": -0.35}, "structure": {"about": "In Å, from the slab's nearest atom, with z along the outward normal.", "cell_ang": [[11.595, 0.0, 0.0], [-2.913, 11.854, 0.0], [0.0, 0.0, 29.0]], "adsorbate": ["Si -1.19 -0.32 1.32", "Cl -0.52 -2.51 1.23", "Cl -2.69 -0.82 2.75", "Cl 0.30 0.18 2.75", "Cl -1.87 1.88 1.23"], "nearest_atoms_of_the_slab": ["O 0.00 0.00 0.00", "O -2.38 -0.64 0.00", "Ga -0.06 1.90 -0.33", "Ga -2.32 -2.53 -0.33", "O 0.06 3.77 -0.21", "O -2.44 -4.41 -0.22", "Ga 0.24 -1.22 -1.44", "Ga -2.62 0.58 -1.44", "O -3.13 4.40 0.02", "O 0.75 -5.03 0.02", "O -1.19 -2.32 -1.80", "O -1.20 1.68 -1.80", "Ga -1.40 4.93 -0.24", "Ga -0.98 -5.57 -0.24", "O 1.71 -2.37 -1.53", "O -4.10 1.74 -1.53"]}, "run_times": ["the RPA on PBEsol's orbitals, in the DFT code, 2 runs (120 to 125 atoms): 61 to 71 s each on one H200.", "the RPA on PBEsol's orbitals, for the free adsorbate, in the DFT code (5 atoms): 21 s on one H100."]}